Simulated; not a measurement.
{"formula": "CsBaSb", "space_group": "P4/nmm", "property": "spin–orbit splittings at the band edges", "method": {"name": "r²SCAN with spin–orbit coupling", "program": "dft", "known_error": "In our tests on 11 semiconductors with no atom heavier than tellurium, r²SCAN's split-off energies were typically 5% under the measured ones (in Carrier and Wei, arXiv:cond-mat/0403409), while its gaps are usually too narrow, and its spin splittings have had only one test against measurement (Sakano et al., arXiv:1205.3005)."}, "notes": ["The bands, and so the gap, were made self-consistent with spin–orbit coupling, with no atom moved.", "The crystal has an inversion, which with time reversal keeps every level twofold, so no band's spins are split.", "The remaining notes are on the crystal's structure and ground state.", "The gap in r²SCAN+rVV10 is typically 20 to 30% too narrow, by our tests.", "With spin–orbit coupling a gap in r²SCAN+rVV10 is usually too narrow, so it needn't be nearer the real one than the gap without."], "caution": "The crystal's structure or ground state is in some doubt; see the notes after the results.", "values": {"r²SCAN_gap_without_the_coupling_eV": 1.52, "r²SCAN_gap_with_the_coupling_eV": 1.42, "valence_top_at": "Γ", "conduction_bottom_at": "Γ", "valence_spin_splitting_meV": 0, "valence_spin_splitting_coefficient_α_eV_Å": 0, "conduction_spin_splitting_meV": 0, "conduction_spin_splitting_coefficient_α_eV_Å": 0}, "structure": {"origin_choice": 2, "cell": {"a": 5.906, "c": 8.869}, "sites": [["Cs", "2c", 0.25, 0.25, 0.3713], ["Ba", "2a", 0.75, 0.25, 0], ["Sb", "2c", 0.25, 0.25, 0.795]], "relaxed_in": "r²SCAN+rVV10", "starting_structure": "a calculated one from the Open Quantum Materials Database"}, "ground_state": {"method": "r²SCAN+rVV10", "program": "dft", "energy_above_hull_meV_per_atom": 50, "magnetic_order": "none"}, "notes_on_the_results": {"notes": ["Without the coupling, neither edge is a threefold level that lies clear of the other bands, so no split-off energy is given.", "The remaining notes are on the crystal's structure and ground state.", "The crystal lies 50 meV per atom above another structure of this formula, one from OQMD in space group Pnma."]}, "run_times": {"this_property": ["r²SCAN single point, 2 runs (6 atoms): 6 s (36 k-points) and 11 s (150 k-points) on 4 vCPUs (Intel Xeon).", "r²SCAN single point with band energies, 2 runs (6 atoms, 36 k-points): 11 s (bands at 5 k-points) and 16 s (bands at 64 k-points) on 4 vCPUs (Intel Xeon).", "r²SCAN+SOC single point with band energies (6 atoms, 36 k-points, with a search for the band edges over many further k-points): 22 s on 16 vCPUs (Intel Xeon).", "Together these used 8.8 vCPU-minutes."]}}